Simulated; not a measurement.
{"formula": "BaAgNiF6", "space_group": "C2", "property": "infrared spectrum", "method": {"name": "r²SCAN+U (U = 2.4 eV on Ni), from the harmonic vibrations at Γ and the Born charges, with those charges from Berry phases, and with the electronic permittivity in HSE06", "program": "dft", "known_error": "In our tests of r²SCAN on 200 measured infrared and Raman lines of 41 crystals, half of the frequencies were within 1.6% and nine in ten within 7%, soft ones worst, but no intensity was compared with a measurement; none of those tests was on a magnet."}, "notes": ["In our tests HSE06's electronic permittivity was 5% below the measured one in MnO, and 7 to 25% below PBEsol+U's in four oxides.", "By symmetry, the optical modes are 11A + 13B, seen in both Raman and infrared spectra.", "Only a few kinds of bond are examined in naming a mode's motion, so it may also stretch others.", "The lines are at their harmonic, transverse frequencies. Stability away from Γ wasn't calculated. Intensities are areas, averaged over directions and for a mole of the formula as it's written. A relative one has the largest as 100. Brackets give the direction of the field that is absorbed. Only the main shares of the kinetic energy are given.", "The remaining notes are on the crystal's structure and ground state.", "r²SCAN+U can choose the wrong magnetic order, or give one to a crystal that really has none."], "caution": "Some of these results are doubtful; see the notes after them.", "values": {"infrared_active_lines": 24, "strongest_line_cm-1": 358, "its_intensity_km_per_mol": 379, "total_intensity_km_per_mol": 1858, "highest_polar_longitudinal_frequency_cm-1": 488, "lines": [{"frequency_cm-1": 39, "symmetry": "B (⊥ b)", "relative_intensity": 11, "raman_active": true, "kinetic_energy": "F 73%"}, {"frequency_cm-1": 84, "symmetry": "B (⊥ b)", "relative_intensity": 6, "raman_active": true, "kinetic_energy": "F 76%"}, {"frequency_cm-1": 96, "symmetry": "A (∥ b)", "relative_intensity": 15, "raman_active": true, "kinetic_energy": "Ba 58%, F 27%"}, {"frequency_cm-1": 99, "symmetry": "B (⊥ b)", "relative_intensity": 6, "raman_active": true, "kinetic_energy": "Ba 56%, Ag 30%"}, {"frequency_cm-1": 113, "symmetry": "B (⊥ b)", "relative_intensity": 10, "raman_active": true, "kinetic_energy": "Ag 44%, Ba 24%, F 22%"}, {"frequency_cm-1": 121, "symmetry": "A (∥ b)", "relative_intensity": 0, "raman_active": true, "kinetic_energy": "F 87%"}, {"frequency_cm-1": 154, "symmetry": "B (⊥ b)", "relative_intensity": 9, "raman_active": true, "kinetic_energy": "F 84%"}, {"frequency_cm-1": 158, "symmetry": "A (∥ b)", "relative_intensity": 10, "raman_active": true, "kinetic_energy": "F 85%"}, {"frequency_cm-1": 184, "symmetry": "A (∥ b)", "relative_intensity": 0, "raman_active": true, "kinetic_energy": "F 96%"}, {"frequency_cm-1": 188, "symmetry": "B (⊥ b)", "relative_intensity": 12, "raman_active": true, "kinetic_energy": "F 42%, Ni 34%"}, {"frequency_cm-1": 207, "symmetry": "B (⊥ b)", "relative_intensity": 6, "raman_active": true, "kinetic_energy": "F 44%, Ni 33%"}, {"frequency_cm-1": 212, "symmetry": "A (∥ b)", "relative_intensity": 0, "raman_active": true, "kinetic_energy": "Ni 46%, F 38%"}, {"frequency_cm-1": 239, "symmetry": "A (∥ b)", "relative_intensity": 3, "raman_active": true, "kinetic_energy": "F 94%"}, {"frequency_cm-1": 241, "symmetry": "B (⊥ b)", "relative_intensity": 7, "raman_active": true, "kinetic_energy": "F 95%"}, {"frequency_cm-1": 259, "symmetry": "B (⊥ b)", "relative_intensity": 45, "raman_active": true, "kinetic_energy": "F 76%, Ni 22%"}, {"frequency_cm-1": 292, "symmetry": "A (∥ b)", "relative_intensity": 2, "raman_active": true, "kinetic_energy": "F 98%", "motion": "stretches Ni–F"}, {"frequency_cm-1": 293, "symmetry": "B (⊥ b)", "relative_intensity": 10, "raman_active": true, "kinetic_energy": "F 94%", "motion": "stretches Ni–F"}, {"frequency_cm-1": 342, "symmetry": "B (⊥ b)", "relative_intensity": 45, "raman_active": true, "kinetic_energy": "F 80%, Ni 20%", "motion": "stretches Ni–F"}, {"frequency_cm-1": 358, "symmetry": "A (∥ b)", "relative_intensity": 100, "raman_active": true, "kinetic_energy": "F 74%, Ni 22%", "motion": "stretches Ni–F"}, {"frequency_cm-1": 382, "symmetry": "A (∥ b)", "relative_intensity": 42, "raman_active": true, "kinetic_energy": "F 90%"}, {"frequency_cm-1": 383, "symmetry": "B (⊥ b)", "relative_intensity": 88, "raman_active": true, "kinetic_energy": "F 76%, Ag 18%"}, {"frequency_cm-1": 403, "symmetry": "B (⊥ b)", "relative_intensity": 37, "raman_active": true, "kinetic_energy": "F 74%, Ni 25%", "motion": "stretches Ni–F"}, {"frequency_cm-1": 410, "symmetry": "A (∥ b)", "relative_intensity": 1, "raman_active": true, "kinetic_energy": "F 90%"}, {"frequency_cm-1": 440, "symmetry": "A (∥ b)", "relative_intensity": 23, "raman_active": true, "kinetic_energy": "F 94%", "motion": "stretches Ni–F"}]}, "structure": {"cell": {"a": 5.734, "b": 9.434, "c": 5.534, "beta": 91.91}, "sites": [["Ag", "2a", 0, 0, 0], ["Ba", "2b", 0, 0.3292, 0.5], ["Ni", "2a", 0, 0.6629, 0], ["F", "4c", 0.1307, 0.8257, 0.2051], ["F", "4c", 0.1453, 0.5272, 0.2281], ["F", "4c", 0.1995, 0.1581, 0.1872]], "relaxed_in": "r²SCAN+U (U = 2.4 eV on Ni)", "starting_structure": "a calculated one from the Alexandria database"}, "ground_state": {"method": "r²SCAN+U", "program": "dft", "energy_above_hull_meV_per_atom": 63, "magnetic_order": "antiferromagnetic", "kind_of_order_is_decided_in_this_method": false}, "notes_on_the_results": {"notes": ["The second strongest line, at 383 cm⁻¹, is 88% as strong as the strongest, so a small error could make them change places.", "The Born charges, as means over directions and each element's atoms, are 2.04 for Ag, 2.74 for Ba, 2.04 for Ni and −1.14 for F. A line's dipole needn't follow from the mean Born charges, since their principal values run from 1.49 to 2.46 for Ag, from 1.63 to 2.38 for Ni and from −1.72 to −0.50 for F.", "The remaining notes are on the crystal's structure and ground state.", "The magnetic order is undecided, since the lowest states are too close to rank with confidence.", "The crystal has moments on Ag, which has no U, and in our tests on such compounds the gap in r²SCAN+U was typically a third of HSE06's."]}, "run_times": {"this_property": ["r²SCAN+U finite-difference Γ-point phonons with their ground state, 2 runs (18 atoms, spin-polarised): 29 min (72 k-points) and 73 min (300 k-points) on 16 vCPUs (Intel Xeon).", "r²SCAN+U single point with Berry-phase polarisation, 28 runs (18 atoms, 196 k-points, spin-polarised): 41 s to 2.7 min each on 16 vCPUs, summing to 45 min.", "HSE06 single point (18 atoms, 36 k-points, spin-polarised): 90 s on 16 vCPUs (Intel Xeon).", "HSE06 DFPT permittivity and Born charges with their ground state (18 atoms, 36 k-points, further k-points of its own for the field's response, spin-polarised): 11 min on 32 vCPUs (Intel Xeon).", "Together these used 45 vCPU-hours."]}}